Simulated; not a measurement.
{"formula": "NiSc7Cl12", "space_group": "R-3", "property": "Bader charges", "method": {"name": "r²SCAN, with Bader's analysis of the density", "program": "our DFT code", "known_error": "In our tests on over 100 crystals, our DFT code's and VASP's mean charges of an element differed by 0.01 e in the median, and by about 0.3 e at most, in perchlorates, where our DFT code's match a calculation with all the electrons."}, "notes": ["A Bader charge is not an oxidation state: in a salt it's usually smaller, and in an alloy it also counts how the atoms share the space.", "Our own script averages the atoms' charges, and gives any maximum of the density on a bond between two like atoms of a non-metal or metalloid to those atoms.", "The remaining notes are on the crystal's structure and ground state.", "r²SCAN can choose the wrong magnetic order, or give one to a crystal that really has none."], "caution": "The crystal's structure or ground state is in some doubt; see the notes after the results.", "structure": {"cell": {"a": 13.258, "c": 9.09}, "sites": [["Ni", "3a", 0, 0, 0], ["Sc", "3b", 0, 0, 0.5], ["Sc", "18f", 0.0439, 0.1662, 0.8481], ["Cl", "18f", 0.0233, 0.5844, 0.6584], ["Cl", "18f", 0.0487, 0.1763, 0.3357]], "relaxed_in": "r²SCAN", "starting_structure": "a calculated one from the Open Quantum Materials Database"}, "values": {"mean_charges_e": {"Ni": -2.57, "Sc": 1.69, "Cl": -0.77}, "mean_basin_volumes_Å3": {"Ni": 26.2, "Sc": 11.1, "Cl": 29.6}}, "ground_state": {"method": "r²SCAN", "program": "our DFT code", "energy_above_hull_meV_per_atom": 0, "magnetic_order": "ferromagnetic", "kind_of_order_is_decided_in_this_method": false}, "notes_on_the_results": {"notes": ["The remaining notes are on the crystal's structure and ground state.", "The magnetic order is undecided, since the lowest states are too close to rank with confidence. The spins lie 8.2 Å or more apart and hardly couple, so they would be paramagnetic at all but the lowest temperatures.", "Without a U, the gap in r²SCAN of a compound with moments on an open d shell can be several times too narrow."]}, "run_times": {"this_property": ["Our DFT code, r²SCAN single point with Bader charges (20 atoms, 128 k-points, spin-polarised): 37 s on 16 vCPUs (AMD EPYC)."]}}